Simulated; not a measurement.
{"formula": "Sr2Rh4Sn3Ge", "space_group": "P-4m2", "property": "band gap", "method": {"name": "HSE06, without phonons or spin–orbit coupling", "program": "dft", "known_error": "In our tests HSE06 closed several narrow gaps, of up to 0.3 eV, and an optical one of 0.75 eV. A zero can also be false where the real crystal has a lower symmetry."}, "values": {"band_gap_eV": 0.0, "band_gap_with_spin_orbit_eV": null}, "structure": {"cell": {"a": 4.492, "c": 10.614}, "sites": [["Sr", "2g", 0, 0.5, 0.2517], ["Rh", "1a", 0, 0, 0], ["Rh", "1b", 0.5, 0.5, 0], ["Rh", "2g", 0, 0.5, 0.621], ["Sn", "1c", 0.5, 0.5, 0.5], ["Sn", "2g", 0, 0.5, 0.8715], ["Ge", "1d", 0, 0, 0.5]], "relaxed_in": "r²SCAN", "starting_structure": "a calculated one from the Alexandria database"}, "ground_state": {"method": "r²SCAN", "program": "dft", "energy_above_hull_meV_per_atom": 56, "band_gap_eV": 0.0, "band_gap_with_spin_orbit_eV": 0.0, "magnetic_order": "none"}, "notes_on_the_results": {"notes": ["HSE06 with spin–orbit coupling wasn't run, since so plain a metal would have no gap with it either."]}, "run_times": {"this_property": ["HSE06 single point with band energies (10 atoms, 72 k-points, bands at 8 k-points): 38 s on 16 vCPUs (AMD EPYC)."]}}